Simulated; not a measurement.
{"material": "amorphous Zr₀.₆Mg₀.₄O₁.₆ on Si", "family": "amorphous insulators on silicon, germanium and other cubic channels", "design": {"channel": "Si", "host": "Zr", "guest": "Mg", "share": 0.4, "nitrogen": 0}, "what": "one periodic stack of amorphous Zr₀.₆Mg₀.₄O₁.₆ and Si(001), with two interfaces", "formula": "Mg18Zr27O88Si88", "method": "A stack is periodic, with two abrupt interfaces on Si(001), and has no native oxide, interlayer, hydrogen or fixed charge. The insulator has just enough extra anions to take the electrons of the faces' cut bonds. The insulator was melted and quenched between the faces by the learned potential PET-MAD, with every mass set to 25 u, under restraints that keep the channel whole, its back bonds free of anions, the anions apart and the film unpolarised. Then r²SCAN relaxed it for up to about eight steps at one k-point, with the channel's inner planes held, and lined up the two sides by the potentials at their atoms. The insulator's edges are medians over 6 cells of the glass alone, which PET-MAD quenched and r²SCAN relaxed. They are from PBE0 with 1/ε∞ of exact exchange, in one snapshot of PET-MAD's zero-point and 300 K vibrations. The channel's edges are HSE06's at r²SCAN's lattice, with the valence edge raised as spin–orbit coupling raises r²SCAN's. The code is our DFT code, but for the channel's lattice and spin–orbit shift and the glass's ε∞, which are VASP's.", "check_against_measurements": {"summary": "This method failed its check, against internal photoemission from one group on 12 channels and photoemission from seven groups on silicon. Between channels, a change in the insulator's conduction edge over the channel's valence edge was 0.68 eV off (root mean square), where 0.5 was allowed and predicting no change gives 0.70. A change of insulator was 0.69 eV off for electrons, against 0.64, and 0.87 for holes, against 0.92. Without silica, both were about twice as far off as predicting no change. Against internal photoemission, the conduction edges of insulators other than silica lay 0.5 eV too low on silicon, on average, and 0.5 eV too high on germanium. Barriers for holes were 0.7 eV too high on average, and Al₂O₃'s and HfO₂'s on silicon 0.9 to 2.3 eV too high. Nine of the alloy channels weren't compared, SiGe among them. The channel's gap, which the barrier for electrons subtracts, is unchecked, as are the density, the permittivity and the bonds.", "properties": {}}, "caveats": ["The potential feels no long-range field, and it sets where the ions near the interface end up, and so the interface's dipole. Melting eight pairs again in r²SCAN moved their mean barriers by up to 0.7 eV, and the standard errors leave that out.", "A stack has a gap if r²SCAN gives it over 0.3 eV at its one k-point. The others are averaged in, and the mean is unsound if they are the majority.", "By our own rule, a cell is partly crystallised if its cations' strongest Bragg peak is over half a perfect crystal's. Glassy ones have 0.15 to 0.4 of it, and some lie between.", "The hybrid's gaps of these glasses can miss those of real films by about 2 eV either way. Silica's is 9.9 eV against a measured 8.9 (Afanas'ev and Stesmans, 2000)."], "why_null": "On silicon, melts by this potential put the conduction edges of Al₂O₃, AlN and ZrO₂ 0.9 to 1.7 eV below those from internal photoemission, so such melts' barriers are left null where the cations are mostly Al or mostly Zr.", "against_photoemission": "This very pair wasn't compared. In the check's ZrO₂ on Si, the insulator's conduction edge over the channel's valence edge is 0.57 eV below the median of 3 series of measurements (whose values span 1.0 eV), and the barrier for holes is 0.30 eV above the median of 3 series of measurements (whose values span 0.6 eV). This design may miss by another amount.", "this_stack": {"electron_barrier_ev": null, "hole_barrier_ev": null, "r2scan_gap_at_one_k_point_ev": 1.251}, "mean_of_all_stacks": {"electron_barrier_ev": null, "hole_barrier_ev": null, "percent_with_a_gap": 100.0}, "partly_crystallised": false, "strongest_bragg_peak_of_the_cations": 0.295, "mean_atom_of_the_channel_faces": {"bonds_to_insulator_anions": 2.0, "bonds_to_insulator_cations": 0.0, "bonds_along_the_face": 0.0, "share_with_under_four_bonds": 0.0}, "largest_force_left_ev_angstrom": 0.072, "quench_ps": 14.1, "structure_from_learned_potential": {"lattice_angstrom": [[10.88, 0.0, 0.0], [0.0, 10.88, 0.0], [0.0, 0.0, 30.121]], "sites_fractional": [["Si", 0.0174, 0.0146, 0.4504], ["Si", 0.2065, 0.2428, 0.4532], ["Si", 0.9687, 0.4856, 0.4466], ["Si", 0.2669, 0.7738, 0.4488], ["Si", 0.4811, 0.9734, 0.4552], ["Si", 0.7659, 0.2687, 0.4495], ["Si", 0.5122, 0.5089, 0.4518], ["Si", 0.722, 0.7166, 0.4576], ["Si", 0.1159, 0.3793, 0.4034], ["Si", 0.3733, 0.1321, 0.414], ["Si", 0.1248, 0.8772, 0.4044], ["Si", 0.3738, 0.6229, 0.4075], ["Si", 0.6257, 0.3777, 0.4052], ["Si", 0.8697, 0.1193, 0.4071], ["Si", 0.6234, 0.868, 0.4101], ["Si", 0.8622, 0.629, 0.406], ["Si", 0.9942, 0.246, 0.3606], ["Si", 0.2539, 0.0062, 0.3626], ["Si", 0.9979, 0.7492, 0.3619], ["Si", 0.2496, 0.5011, 0.3613], ["Si", 0.4978, 0.2477, 0.3635], ["Si", 0.7453, 0.9945, 0.3628], ["Si", 0.4991, 0.748, 0.362], ["Si", 0.7484, 0.4999, 0.3596], ["Si", 0.125, 0.125, 0.316], ["Si", 0.375, 0.375, 0.316], ["Si", 0.125, 0.625, 0.316], ["Si", 0.375, 0.875, 0.316], ["Si", 0.625, 0.125, 0.316], ["Si", 0.875, 0.375, 0.316], ["Si", 0.625, 0.625, 0.316], ["Si", 0.875, 0.875, 0.316], ["Si", 0.0, 0.0, 0.2709], ["Si", 0.25, 0.25, 0.2709], ["Si", 0.0, 0.5, 0.2709], ["Si", 0.25, 0.75, 0.2709], ["Si", 0.5, 0.0, 0.2709], ["Si", 0.75, 0.25, 0.2709], ["Si", 0.5, 0.5, 0.2709], ["Si", 0.75, 0.75, 0.2709], ["Si", 0.125, 0.375, 0.2257], ["Si", 0.375, 0.125, 0.2257], ["Si", 0.125, 0.875, 0.2257], ["Si", 0.375, 0.625, 0.2257], ["Si", 0.625, 0.375, 0.2257], ["Si", 0.875, 0.125, 0.2257], ["Si", 0.625, 0.875, 0.2257], ["Si", 0.875, 0.625, 0.2257], ["Si", 0.0, 0.25, 0.1806], ["Si", 0.25, 0.0, 0.1806], ["Si", 0.0, 0.75, 0.1806], ["Si", 0.25, 0.5, 0.1806], ["Si", 0.5, 0.25, 0.1806], ["Si", 0.75, 0.0, 0.1806], ["Si", 0.5, 0.75, 0.1806], ["Si", 0.75, 0.5, 0.1806], ["Si", 0.125, 0.125, 0.1354], ["Si", 0.375, 0.375, 0.1354], ["Si", 0.125, 0.625, 0.1354], ["Si", 0.375, 0.875, 0.1354], ["Si", 0.625, 0.125, 0.1354], ["Si", 0.875, 0.375, 0.1354], ["Si", 0.625, 0.625, 0.1354], ["Si", 0.875, 0.875, 0.1354], ["Si", 0.0002, 0.0035, 0.0901], ["Si", 0.2454, 0.252, 0.087], ["Si", 0.0098, 0.4964, 0.0902], ["Si", 0.251, 0.747, 0.0901], ["Si", 0.5009, 0.9998, 0.0874], ["Si", 0.749, 0.2465, 0.0903], ["Si", 0.5003, 0.5031, 0.0896], ["Si", 0.7465, 0.7495, 0.0889], ["Si", 0.1275, 0.3826, 0.0373], ["Si", 0.3705, 0.124, 0.042], ["Si", 0.1247, 0.8733, 0.0469], ["Si", 0.3769, 0.628, 0.0425], ["Si", 0.6226, 0.3708, 0.0462], ["Si", 0.8727, 0.1239, 0.0435], ["Si", 0.6226, 0.8711, 0.0394], ["Si", 0.8835, 0.6221, 0.0487], ["Si", 0.9727, 0.2706, 0.9979], ["Si", 0.262, 0.9733, 0.999], ["Si", 0.9788, 0.7706, 0.0032], ["Si", 0.2815, 0.4935, 0.9912], ["Si", 0.4767, 0.2729, 0.9988], ["Si", 0.7712, 0.9776, 0.9967], ["Si", 0.475, 0.7669, 0.992], ["Si", 0.7743, 0.4791, 0.0077], ["O", 0.196, 0.733, 0.4939], ["O", 0.1641, 0.3925, 0.7556], ["Zr", 0.6134, 0.1362, 0.5424], ["Zr", 0.6715, 0.6888, 0.645], ["O", 0.0382, 0.0619, 0.6165], ["O", 0.4373, 0.1909, 0.5543], ["O", 0.8125, 0.7198, 0.5983], ["O", 0.6237, 0.2648, 0.7733], ["Zr", 0.6139, 0.1227, 0.9061], ["O", 0.5675, 0.8816, 0.7077], ["O", 0.2005, 0.0093, 0.9513], ["O", 0.2654, 0.8951, 0.5865], ["Mg", 0.0922, 0.543, 0.8677], ["O", 0.5055, 0.7035, 0.9431], ["Zr", 0.4004, 0.7904, 0.6192], ["O", 0.1157, 0.1248, 0.4597], ["O", 0.4053, 0.1667, 0.744], ["O", 0.3792, 0.3795, 0.9834], ["O", 0.8908, 0.2934, 0.643], ["O", 0.4489, 0.7572, 0.8444], ["O", 0.3253, 0.8761, 0.6696], ["O", 0.9736, 0.4431, 0.8332], ["O", 0.3717, 0.8734, 0.4651], ["O", 0.9105, 0.1467, 0.7843], ["O", 0.0474, 0.4615, 0.9198], ["Zr", 0.4998, 0.6967, 0.732], ["O", 0.0115, 0.8485, 0.5822], ["Zr", 0.2428, 0.2411, 0.7161], ["O", 0.5128, 0.5242, 0.8726], ["O", 0.7497, 0.0083, 0.5667], ["O", 0.1716, 0.1683, 0.7818], ["Mg", 0.2865, 0.5057, 0.7867], ["O", 0.7131, 0.5755, 0.9738], ["O", 0.3726, 0.8778, 0.978], ["O", 0.9507, 0.1953, 0.5488], ["O", 0.2494, 0.1744, 0.6425], ["O", 0.6988, 0.3711, 0.6895], ["O", 0.8613, 0.3726, 0.9807], ["Zr", 0.0602, 0.2375, 0.6327], ["Mg", 0.7267, 0.1137, 0.7748], ["O", 0.6235, 0.7808, 0.7812], ["Mg", 0.5799, 0.6457, 0.8215], ["O", 0.9996, 0.5344, 0.497], ["O", 0.8739, 0.652, 0.7704], ["Mg", 0.8611, 0.2502, 0.7052], ["O", 0.6788, 0.6392, 0.7114], ["Zr", 0.0543, 0.5183, 0.7141], ["O", 0.7827, 0.2012, 0.8847], ["Zr", 0.9372, 0.016, 0.5613], ["O", 0.715, 0.0158, 0.8288], ["Mg", 0.3547, 0.3474, 0.5312], ["Zr", 0.3611, 0.647, 0.8901], ["O", 0.6473, 0.5341, 0.6144], ["Zr", 0.9961, 0.3627, 0.5326], ["O", 0.5109, 0.9823, 0.8906], ["Mg", 0.0231, 0.7512, 0.7905], ["O", 0.5196, 0.2221, 0.8543], ["O", 0.1491, 0.396, 0.6702], ["Zr", 0.5673, 0.248, 0.7097], ["Mg", 0.8857, 0.6199, 0.5477], ["O", 0.4533, 0.4359, 0.4918], ["O", 0.2276, 0.0415, 0.7126], ["Zr", 0.9675, 0.7486, 0.644], ["O", 0.9213, 0.3925, 0.7422], ["Zr", 0.8786, 0.0809, 0.8511], ["Zr", 0.5453, 0.3825, 0.8204], ["Zr", 0.062, 0.0135, 0.7473], ["O", 0.5499, 0.0005, 0.5027], ["Mg", 0.3078, 0.8423, 0.8131], ["O", 0.1494, 0.6421, 0.6655], ["O", 0.7236, 0.0291, 0.9498], ["Zr", 0.7772, 0.7896, 0.7435], ["Mg", 0.2033, 0.7688, 0.7113], ["O", 0.6865, 0.499, 0.8013], ["Mg", 0.7644, 0.496, 0.7405], ["O", 0.5086, 0.1004, 0.6668], ["O", 0.6144, 0.6136, 0.4669], ["O", 0.7791, 0.7426, 0.507], ["O", 0.7144, 0.7, 0.865], ["O", 0.4221, 0.9872, 0.7969], ["O", 0.009, 0.2175, 0.9491], ["Mg", 0.3418, 0.9634, 0.9098], ["O", 0.0445, 0.7306, 0.9569], ["O", 0.3024, 0.6564, 0.5867], ["Zr", 0.3579, 0.1572, 0.8197], ["O", 0.37, 0.3453, 0.8044], ["O", 0.4596, 0.5596, 0.7736], ["Mg", 0.8335, 0.573, 0.8339], ["O", 0.7276, 0.1199, 0.7099], ["O", 0.0091, 0.7037, 0.8548], ["O", 0.9957, 0.981, 0.8877], ["O", 0.2683, 0.0996, 0.8714], ["O", 0.5337, 0.2162, 0.9538], ["O", 0.6249, 0.2487, 0.6016], ["Zr", 0.9229, 0.3541, 0.9029], ["Mg", 0.1871, 0.9838, 0.6457], ["Zr", 0.4127, 0.2415, 0.6208], ["O", 0.799, 0.8345, 0.6743], ["O", 0.2533, 0.571, 0.8454], ["O", 0.9094, 0.9041, 0.7653], ["O", 0.7014, 0.225, 0.4961], ["Mg", 0.5675, 0.9001, 0.8348], ["O", 0.0627, 0.8726, 0.6866], ["Mg", 0.7077, 0.8307, 0.558], ["O", 0.0457, 0.1864, 0.7034], ["Zr", 0.0266, 0.3021, 0.7939], ["O", 0.0604, 0.6204, 0.5842], ["O", 0.1029, 0.3719, 0.5859], ["Zr", 0.1653, 0.7641, 0.557], ["Zr", 0.4088, 0.9792, 0.7242], ["O", 0.7765, 0.4682, 0.8907], ["O", 0.3428, 0.3983, 0.595], ["O", 0.1973, 0.3135, 0.5013], ["O", 0.8762, 0.872, 0.9864], ["Zr", 0.0695, 0.818, 0.9009], ["O", 0.4743, 0.6694, 0.6648], ["O", 0.2484, 0.8152, 0.8853], ["Zr", 0.6557, 0.5941, 0.912], ["O", 0.8523, 0.4405, 0.5643], ["O", 0.1438, 0.8926, 0.7869], ["O", 0.9122, 0.5955, 0.676], ["Mg", 0.1178, 0.1237, 0.9083], ["O", 0.884, 0.3605, 0.4652], ["Zr", 0.7409, 0.3824, 0.6181], ["Mg", 0.6655, 0.9896, 0.6697], ["O", 0.0165, 0.2207, 0.8593], ["O", 0.1371, 0.6383, 0.7545], ["O", 0.4117, 0.3286, 0.6827], ["O", 0.5796, 0.8248, 0.6051], ["O", 0.3519, 0.7998, 0.7486], ["O", 0.9764, 0.9638, 0.499], ["Zr", 0.1994, 0.514, 0.6161], ["O", 0.2766, 0.5676, 0.9444]]}, "structure_after_r2scan": {"lattice_angstrom": [[10.88, 0.0, 0.0], [0.0, 10.88, 0.0], [0.0, 0.0, 30.121]], "sites_fractional": [["Si", 0.0164, 0.0193, 0.4492], ["Si", 0.2073, 0.2427, 0.4534], ["Si", 0.9693, 0.4869, 0.4476], ["Si", 0.268, 0.7734, 0.4493], ["Si", 0.4806, 0.9711, 0.4552], ["Si", 0.7686, 0.2697, 0.4495], ["Si", 0.5123, 0.5081, 0.4517], ["Si", 0.7187, 0.7166, 0.4552], ["Si", 0.1174, 0.3811, 0.4043], ["Si", 0.3738, 0.1322, 0.415], ["Si", 0.1255, 0.8782, 0.4055], ["Si", 0.3734, 0.6229, 0.408], ["Si", 0.6263, 0.3775, 0.4057], ["Si", 0.8698, 0.1218, 0.4062], ["Si", 0.6218, 0.8692, 0.4093], ["Si", 0.8632, 0.6288, 0.406], ["Si", 0.9956, 0.2485, 0.3605], ["Si", 0.2541, 0.0064, 0.3628], ["Si", 0.9992, 0.7502, 0.362], ["Si", 0.2501, 0.5017, 0.3612], ["Si", 0.4983, 0.2474, 0.3636], ["Si", 0.7455, 0.9951, 0.3622], ["Si", 0.4983, 0.7471, 0.3616], ["Si", 0.7487, 0.4992, 0.3596], ["Si", 0.125, 0.125, 0.316], ["Si", 0.375, 0.375, 0.316], ["Si", 0.125, 0.625, 0.316], ["Si", 0.375, 0.875, 0.316], ["Si", 0.625, 0.125, 0.316], ["Si", 0.875, 0.375, 0.316], ["Si", 0.625, 0.625, 0.316], ["Si", 0.875, 0.875, 0.316], ["Si", 0.0, 0.0, 0.2709], ["Si", 0.25, 0.25, 0.2709], ["Si", 0.0, 0.5, 0.2709], ["Si", 0.25, 0.75, 0.2709], ["Si", 0.5, 0.0, 0.2709], ["Si", 0.75, 0.25, 0.2709], ["Si", 0.5, 0.5, 0.2709], ["Si", 0.75, 0.75, 0.2709], ["Si", 0.125, 0.375, 0.2257], ["Si", 0.375, 0.125, 0.2257], ["Si", 0.125, 0.875, 0.2257], ["Si", 0.375, 0.625, 0.2257], ["Si", 0.625, 0.375, 0.2257], ["Si", 0.875, 0.125, 0.2257], ["Si", 0.625, 0.875, 0.2257], ["Si", 0.875, 0.625, 0.2257], ["Si", 0.0, 0.25, 0.1806], ["Si", 0.25, 0.0, 0.1806], ["Si", 0.0, 0.75, 0.1806], ["Si", 0.25, 0.5, 0.1806], ["Si", 0.5, 0.25, 0.1806], ["Si", 0.75, 0.0, 0.1806], ["Si", 0.5, 0.75, 0.1806], ["Si", 0.75, 0.5, 0.1806], ["Si", 0.125, 0.125, 0.1354], ["Si", 0.375, 0.375, 0.1354], ["Si", 0.125, 0.625, 0.1354], ["Si", 0.375, 0.875, 0.1354], ["Si", 0.625, 0.125, 0.1354], ["Si", 0.875, 0.375, 0.1354], ["Si", 0.625, 0.625, 0.1354], ["Si", 0.875, 0.875, 0.1354], ["Si", 0.001, 0.0026, 0.0903], ["Si", 0.2463, 0.2518, 0.0878], ["Si", 0.0106, 0.496, 0.0908], ["Si", 0.2519, 0.7464, 0.0905], ["Si", 0.5022, 0.9981, 0.0882], ["Si", 0.7499, 0.246, 0.0906], ["Si", 0.5017, 0.5017, 0.09], ["Si", 0.748, 0.7489, 0.0894], ["Si", 0.1294, 0.3825, 0.0381], ["Si", 0.3726, 0.1233, 0.0437], ["Si", 0.1266, 0.8732, 0.0472], ["Si", 0.3788, 0.6273, 0.0435], ["Si", 0.6242, 0.3704, 0.0464], ["Si", 0.8741, 0.124, 0.0439], ["Si", 0.6243, 0.8704, 0.0401], ["Si", 0.8857, 0.6227, 0.0495], ["Si", 0.975, 0.2713, 0.9993], ["Si", 0.2656, 0.9746, 0.0006], ["Si", 0.9814, 0.7703, 0.0039], ["Si", 0.2844, 0.4918, 0.9932], ["Si", 0.478, 0.2705, 0.0006], ["Si", 0.7734, 0.9771, 0.9981], ["Si", 0.4765, 0.7662, 0.9937], ["Si", 0.7761, 0.4806, 0.0088], ["O", 0.1969, 0.7251, 0.4935], ["O", 0.1721, 0.3866, 0.7568], ["Zr", 0.6181, 0.1317, 0.5418], ["Zr", 0.6675, 0.6857, 0.6434], ["O", 0.037, 0.0479, 0.6183], ["O", 0.4415, 0.1822, 0.5545], ["O", 0.8046, 0.7115, 0.5947], ["O", 0.6245, 0.259, 0.7744], ["Zr", 0.6159, 0.1196, 0.9077], ["O", 0.5745, 0.8785, 0.7094], ["O", 0.2074, 0.0147, 0.9529], ["O", 0.26, 0.8855, 0.5869], ["Mg", 0.0943, 0.5433, 0.8678], ["O", 0.5068, 0.7041, 0.9444], ["Zr", 0.4009, 0.7867, 0.6177], ["O", 0.1151, 0.1268, 0.4623], ["O", 0.4043, 0.1626, 0.7436], ["O", 0.3797, 0.376, 0.9847], ["O", 0.8961, 0.2856, 0.6438], ["O", 0.4518, 0.7531, 0.8453], ["O", 0.3347, 0.8766, 0.6692], ["O", 0.9763, 0.4436, 0.8338], ["O", 0.3722, 0.8716, 0.4677], ["O", 0.9147, 0.1445, 0.7875], ["O", 0.0509, 0.4629, 0.9206], ["Zr", 0.5047, 0.6928, 0.732], ["O", 0.0049, 0.8388, 0.5753], ["Zr", 0.2395, 0.2328, 0.7149], ["O", 0.5172, 0.5216, 0.8738], ["O", 0.7526, 0.0059, 0.5676], ["O", 0.1734, 0.1657, 0.7843], ["Mg", 0.2935, 0.5004, 0.7881], ["O", 0.7147, 0.5754, 0.9745], ["O", 0.375, 0.8778, 0.9803], ["O", 0.9684, 0.1957, 0.5565], ["O", 0.2512, 0.1606, 0.6428], ["O", 0.7053, 0.365, 0.6906], ["O", 0.8645, 0.3743, 0.9824], ["Zr", 0.0622, 0.2284, 0.629], ["Mg", 0.7313, 0.1095, 0.7764], ["O", 0.6278, 0.7743, 0.7811], ["Mg", 0.5821, 0.6413, 0.8218], ["O", 0.9977, 0.5358, 0.499], ["O", 0.8722, 0.6526, 0.7718], ["Mg", 0.8672, 0.2451, 0.7057], ["O", 0.6842, 0.635, 0.7102], ["Zr", 0.0707, 0.5111, 0.7142], ["O", 0.7837, 0.2041, 0.8874], ["Zr", 0.9394, 0.012, 0.5609], ["O", 0.7223, 0.0124, 0.8313], ["Mg", 0.3617, 0.3413, 0.5311], ["Zr", 0.3642, 0.6437, 0.8917], ["O", 0.6521, 0.5247, 0.6172], ["Zr", 0.0054, 0.3612, 0.5333], ["O", 0.5141, 0.9788, 0.8919], ["Mg", 0.0252, 0.7479, 0.7903], ["O", 0.5249, 0.2183, 0.8557], ["O", 0.1503, 0.3727, 0.6703], ["Zr", 0.5719, 0.2442, 0.7103], ["Mg", 0.8659, 0.6124, 0.543], ["O", 0.4579, 0.4352, 0.4927], ["O", 0.2256, 0.0286, 0.7158], ["Zr", 0.9609, 0.7439, 0.6388], ["O", 0.9278, 0.3879, 0.7433], ["Zr", 0.882, 0.0838, 0.855], ["Zr", 0.5508, 0.379, 0.8222], ["Zr", 0.0677, 0.0185, 0.7539], ["O", 0.5555, 0.9969, 0.5019], ["Mg", 0.3137, 0.8386, 0.8129], ["O", 0.2105, 0.6002, 0.6755], ["O", 0.7277, 0.0256, 0.9504], ["Zr", 0.7793, 0.7865, 0.7419], ["Mg", 0.2127, 0.7561, 0.7099], ["O", 0.6913, 0.4947, 0.8024], ["Mg", 0.7712, 0.4933, 0.7416], ["O", 0.5126, 0.0936, 0.6675], ["O", 0.6126, 0.6143, 0.467], ["O", 0.7757, 0.7427, 0.5048], ["O", 0.7142, 0.7033, 0.8653], ["O", 0.4288, 0.9835, 0.7971], ["O", 0.0118, 0.2194, 0.9503], ["Mg", 0.3449, 0.9621, 0.911], ["O", 0.0438, 0.7308, 0.9566], ["O", 0.3107, 0.6484, 0.5856], ["Zr", 0.3648, 0.1528, 0.8202], ["O", 0.3763, 0.3417, 0.8065], ["O", 0.4652, 0.5569, 0.7742], ["Mg", 0.8368, 0.5757, 0.8346], ["O", 0.7305, 0.1155, 0.7114], ["O", 0.0092, 0.7024, 0.8552], ["O", 0.0013, 0.982, 0.8898], ["O", 0.2725, 0.0974, 0.8715], ["O", 0.5337, 0.2116, 0.9555], ["O", 0.6299, 0.2403, 0.6023], ["Zr", 0.9256, 0.3563, 0.9047], ["Mg", 0.1861, 0.9718, 0.6466], ["Zr", 0.417, 0.2268, 0.6214], ["O", 0.7974, 0.8285, 0.6713], ["O", 0.2572, 0.5663, 0.8469], ["O", 0.9153, 0.902, 0.7599], ["O", 0.7085, 0.2243, 0.4969], ["Mg", 0.5762, 0.8921, 0.8372], ["O", 0.0769, 0.8395, 0.6768], ["Mg", 0.7049, 0.8311, 0.5554], ["O", 0.047, 0.1736, 0.7048], ["Zr", 0.0294, 0.3029, 0.7952], ["O", 0.0739, 0.6225, 0.595], ["O", 0.1093, 0.3747, 0.5864], ["Zr", 0.1657, 0.7527, 0.5571], ["Zr", 0.413, 0.9758, 0.7236], ["O", 0.782, 0.4727, 0.8918], ["O", 0.3526, 0.3858, 0.5953], ["O", 0.2007, 0.3134, 0.5021], ["O", 0.8779, 0.8711, 0.9881], ["Zr", 0.0721, 0.817, 0.9007], ["O", 0.4793, 0.6707, 0.6643], ["O", 0.2523, 0.8111, 0.8882], ["Zr", 0.6591, 0.5964, 0.9127], ["O", 0.8565, 0.4357, 0.565], ["O", 0.1445, 0.8906, 0.7924], ["O", 0.9364, 0.5934, 0.6765], ["Mg", 0.123, 0.1257, 0.9096], ["O", 0.8867, 0.3607, 0.4659], ["Zr", 0.7469, 0.3738, 0.6182], ["Mg", 0.6706, 0.9862, 0.6703], ["O", 0.0196, 0.2225, 0.8611], ["O", 0.1371, 0.6364, 0.7566], ["O", 0.4176, 0.3208, 0.6814], ["O", 0.5772, 0.8208, 0.602], ["O", 0.3565, 0.7962, 0.7486], ["O", 0.9661, 0.9727, 0.4972], ["Zr", 0.2199, 0.5043, 0.6192], ["O", 0.2798, 0.5655, 0.946]]}, "definitions": "The barrier for holes is the channel's valence edge less the insulator's, and that for electrons is the insulator's conduction edge less the channel's. By our own rule, the glass's valence edge passes over one filled level for every 20 anions, which in oxides usually puts it 0.2 to 0.7 eV under the highest, and with nitrogen can put it further. Its conduction edge passes over up to as many empty levels that are spread over fewer than ten atoms.", "run_times": ["r²SCAN and HSE06 on the channel's crystal in our DFT code (8 atoms): 26 s on 16 vCPUs (Intel Xeon).", "melt, quench and vibrations of the glass with PET-MAD, 6 runs (104 atoms): 2,075 to 2,590 s each on 4 vCPUs (AMD EPYC).", "r²SCAN relaxation of the glass in our DFT code, 6 runs (104 atoms): 105 to 315 s each on 16 vCPUs (AMD EPYC, Intel Xeon).", "levels of the glass in our DFT code, once with HSE06 and twice with dielectric-dependent PBE0, 6 runs (104 atoms): 206 to 474 s each on 16 vCPUs (AMD EPYC, Intel Xeon).", "melt and quench of the insulator on the channel with PET-MAD, 10 runs (221 atoms): 810 to 1,587 s each on 16 vCPUs (AMD EPYC, Intel Xeon).", "r²SCAN relaxation of the stack in our DFT code, 10 runs (221 atoms): 81 to 308 s each on 16 vCPUs (AMD EPYC, Intel Xeon)."]}